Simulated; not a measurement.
{"formula": "Y2TeSe2", "space_group": "Immm", "property": "point defect", "of": {"defect": "interstitial Y"}, "method": {"name": "r²SCAN+rVV10 supercell at one k-point, searched from several starting structures in PBEsol, corrected for its size, and set against HSE06's band edges", "program": "VASP 6.6.1, with our DFT code for the band edges and the permittivity, and pydefect 0.10.1 for the correction"}, "notes": ["Charges from +3 to −3 were calculated, in a supercell of 50 atoms whose images lie 12.0 Å apart. There, at one mean-value k-point, away from Γ, VASP relaxed 17 defect structures with PBEsol, and then, with r²SCAN+rVV10, the best at each charge that the defect held. A relaxation stops, often at its first step in the second functional, once it is predicted to gain under 4 meV more in the first or 8 meV in the second, and that gain is counted. One that runs out of steps may have up to 50 meV left. The size correction (after Kumagai and Oba) uses a static permittivity of 11.9 to 16.4 by axis.", "The remaining notes are on the crystal's structure and ground state.", "The gap in r²SCAN+rVV10 is typically 20 to 30% too narrow, by our tests.", "With spin–orbit coupling a gap in r²SCAN+rVV10 is usually too narrow, so it needn't be nearer the real one than the gap without."], "caution": "Some of these results are doubtful; see the notes after them.", "structure": {"cell": {"a": 4.225, "b": 5.631, "c": 13.301}, "sites": [["Y", "4i", 0, 0, 0.1658], ["Te", "2b", 0, 0.5, 0.5], ["Se", "4j", 0.5, 0, 0.3096]], "relaxed_in": "r²SCAN+rVV10", "starting_structure": "a calculated one, made by putting other elements into a structure from the Materials Project or the Crystallography Open Database and relaxing it with the learned potential PET-OMat"}, "values": {"host_band_gap_eV": 2.14, "stable_charges": [3, 2, 1, 0], "further_charges_may_be_stable": true, "transition_levels": [{"charges": "+3/+2", "above_valence_band_eV": 1.51, "below_conduction_band_eV": 0.63}, {"charges": "+2/+1", "above_valence_band_eV": 1.92, "below_conduction_band_eV": 0.22}, {"charges": "+1/0", "above_valence_band_eV": null, "below_conduction_band_eV": null}], "formation_energy_with_fermi_level_at_valence_band_top_eV": {"+3": -4.16, "+2": -2.65, "+1": -0.73, "0": null}, "formation_energy_with_fermi_level_in_mid_gap_eV": -0.95, "growth_for_these_energies": {"favours_the_defect": "most", "chemical_potentials_from_elements_at_0_K_eV": {"Y": -1.99}, "in_equilibrium_with": ["the phases into which the crystal would decompose, in its place", "solid Y₂Se₃ from the Materials Project", "solid Y₃Se₄ (structure by analogy)"]}, "opposite_growth": {"chemical_potentials_from_elements_at_0_K_eV": {"Y": -4.1}, "in_equilibrium_with": ["the phases into which the crystal would decompose, in its place", "solid Y₂Te₃ from the Materials Project", "solid YTe₃ from the Materials Project"], "adds_to_formation_energy_eV": 2.1}, "unpaired_electrons": {"+3": 0, "+2": 1, "+1": 2}, "capture_of_a_carrier": {"charge_before": 2, "captures": "hole", "zero_phonon_line_eV": 1.51, "relaxation_energy_eV": 0.25, "mean_phonon_energy_meV": 20, "huang_rhys_factor": 12.6, "classical_barrier_to_nonradiative_capture_eV": 1.59, "emission_peak_if_radiative_eV": 1.26, "emission_width_at_300_K_eV": 0.27}}, "ground_state": {"method": "r²SCAN+rVV10", "program": "our DFT code", "energy_above_hull_meV_per_atom": 14, "magnetic_order": "none"}, "notes_on_the_results": {"notes": ["Aligned by the mean electrostatic potential, HSE06's valence-band top lies 0.25 eV below r²SCAN+rVV10's, and its conduction-band bottom 0.15 eV above r²SCAN+rVV10's, whose gap is 1.74 eV with the supercell's settings. These values leave out spin–orbit coupling, which narrows the ground state's gap by 0.15 eV. Unless it is said below, a deep level stays put while those edges move, so its depth changes by that edge's shift.", "The level (+1/0) isn't given: a further electron may well be held like the one before it, but this method can't show how deeply. It isn't known whether the defect can turn negative. At a charge of +1 the electron has a wide orbital made of the band's own states, so that electron's energy is counted from the conduction-band bottom, and moves with it from r²SCAN to HSE06.", "At a charge of +3, it has 4 Se at 3.00 Å and 2 Te at 3.08 Å. At a charge of +2, with one unpaired electron and 35% of the atoms' spin on one Y, it has 4 Se at 3.02 to 3.05 Å and 2 Te at 3.12 Å. At a charge of +1, with two unpaired electrons and 30% of the atoms' spin on one Y, it has 4 Se at 3.03 Å and 2 Te at 3.15 Å.", "These energies put the crystal 14 meV per atom above its competing phases of other formulas, which is within the functional's error, so it is taken as level with them, which narrows the chemical potentials' range or fixes them. From its element at 0 K, whatever else that would form, it costs 1.99 eV less.", "At a charge of +2 the defect can capture a hole from the valence-band top, which frees 1.51 eV. The atoms then move, by 1.8 amu^½ Å in mass-weighted distance, and give 0.25 eV to phonons, so the emission peaks at 1.26 eV. Of that relaxation, 0.15 eV is the correction for the cell's size, mostly for the ions' polarisation beyond it. The motion and its forces are only those within the cell. By the forces that set off that motion, the phonons' mean energy is 20 meV, and so the Huang–Rhys factor is 13. That makes the band 0.17 eV wide at half its height in the cold, and 0.27 eV at 300 K. The two states' parabolas cross 1.6 eV up, which is the classical barrier to capture without light. Any error in HSE06's gap passes into these energies. Stiff modes rule the phonons' mean energy, so the Huang–Rhys factor is a lower bound. In our tests in GaN, this method's emission peaks were 0.15 to 0.9 eV too low.", "These further numbers aren't settled. By r²SCAN+rVV10's own states, at +3, +2, +1, 0, −1, −2 and −3, (+1/0) lies 0.12 eV inside the conduction band. A carrier in a wide orbital is counted from its band edge there, and moves with it from r²SCAN to HSE06. The energy of so spread an electron depends on the cell. At its one k-point, the perfect crystal's lowest empty level lies 0.36 eV above the conduction-band bottom.", "These numbers aren't settled, and are only for information. With the Fermi level at the valence-band top, the formation energy came out at 1.38 eV or less at a charge of 0. A bound isn't a run's energy, but that of the next charge with a weakly bound carrier added.", "With the Fermi level at the valence-band top, the formation energy is 3.88 eV at a charge of −1, 6.46 eV at −2 and 9.25 eV at −3. By these runs those charges are never stable, and in a larger cell the defect may not keep them.", "With the Fermi level less than 1.39 eV above the valence-band top its energy is below zero, so it would form until it had pushed the Fermi level back.", "Each charge's spin was chosen at a k-point that splits degenerate levels, and in PBEsol unless another came close there, so a higher one may be the true one. Only its likeliest places were calculated, so a lower one may have been missed. Only the nearest neighbours are listed, so longer bonds may be left out. Where Y has a partly filled d shell, its levels are less sure, since r²SCAN misplaces such a shell."], "on_the_method": {"known_error": "This sort of defect wasn't checked systematically, but donors' levels deeper than 0.1 eV were 0.4 eV from measured ones on average, and anion vacancies' 0.6 eV; formation energies were 0.5 eV off for Schottky and Frenkel pairs, nearly all in halides, and a like calculation of neutral oxygen vacancies was 0.8 eV off."}}, "run_times": {"this_property": ["Our DFT code, r²SCAN single point, 2 runs (5 atoms): 6 s (64 k-points) and 6 s (240 k-points) on 4 vCPUs.", "Our DFT code, r²SCAN single point with band energies, 2 runs (5 atoms, 64 k-points): 5 s (bands at 9 k-points) and 10 s (bands at 78 k-points) on 4 vCPUs.", "Our DFT code, HSE06 single point with band energies (5 atoms, 72 k-points, bands at 5 k-points): 83 s on 16 vCPUs (Intel Xeon).", "Our DFT code, r²SCAN single point with band energies (5 atoms, 135 k-points, bands at 4 k-points): 10 s on 4 vCPUs (Intel Xeon).", "Our DFT code, r²SCAN DFPT Γ-point phonons, permittivity and Born charges with their ground state (5 atoms, 96 k-points, further k-points of its own for the field's response): 27 s on 16 vCPUs (Intel Xeon).", "pydefect, finite-size charge corrections, 25 runs: 2 to 3 s each on 4 vCPUs, summing to 61 s.", "Its runs, timed or not, include those on the perfect crystal, and any on an element, but not those behind its hull of competing phases."]}}